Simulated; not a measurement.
{"formula": "SnO2", "space_group": "Pbcn", "property": "point defect", "of": {"defect": "O vacancy"}, "method": {"name": "HSE06 supercell at one k-point, with the atoms held where r²SCAN left them after a search in PBEsol, and corrected for its size", "program": "VASP 6.6.1, with our DFT code for the band gap and the permittivities, and pydefect 0.10.1 for the correction", "known_error": "Seven anion vacancies' levels were 0.5 eV from measured ones on average."}, "notes": ["Charges from +2 to 0 were calculated, in a supercell of 96 atoms whose images lie 11.1 Å apart. There, at one mean-value k-point, away from Γ, VASP relaxed seven defect structures with PBEsol, and then, with r²SCAN, the best at each charge that the defect held. A relaxation stops, often at its first step in the second functional, once it is predicted to gain under 4 meV more in the first or 8 meV in the second, and that gain is counted. One that runs out of steps may have up to 50 meV left. The size correction (after Kumagai and Oba) uses a static permittivity of 11.4 to 12.0 by axis.", "The remaining notes are on the crystal's structure and ground state.", "The gap of an oxide of Zn, Cd, In or tetravalent Sn in r²SCAN is often half the real one."], "caution": "Some of these results are doubtful; see the notes after them.", "values": {"host_band_gap_eV": 3.13, "stable_charges": null, "transition_levels": [{"charges": "+2/0", "above_valence_band_eV": null, "below_conduction_band_eV": null}]}, "structure": {"cell": {"a": 4.731, "b": 5.745, "c": 5.239}, "sites": [["Sn", "4c", 0, 0.1651, 0.25], ["O", "8d", 0.2298, 0.1077, 0.5789]], "relaxed_in": "r²SCAN", "starting_structure": "a calculated one from the Open Quantum Materials Database"}, "ground_state": {"method": "r²SCAN", "program": "our DFT code", "energy_above_hull_meV_per_atom": 17, "magnetic_order": "none"}, "notes_on_the_results": {"notes": ["VASP then ran HSE06 on two of the defect's structures and on the perfect cell, with the atoms held. Those are the states that were stable in r²SCAN or might become so, and the hybrid hasn't tested any other charge. The valence-band top is the perfect cell's highest level, moved by r²SCAN's step from its k-point to the true top, and the gap of 3.1 eV is HSE06's by our DFT code. These values leave out spin–orbit coupling, which hardly changes the ground state's gap.", "As the Fermi level rises through the gap, the defect's charge seems to go from +2 to 0. (+2/0) isn't settled: at a charge of +1, the search for a trapped electron found only one that has at most a quarter of its orbital on any one atom, and whose depth this method can't give. Such a carrier can still be a small polaron that one atom shares with its neighbours. By r²SCAN or r²SCAN+rVV10, with the self-interaction taken out, most that we examined had over two thirds of their orbital on seven atoms. Whatever that state's energy, the charges +2 and 0 cross 2.64 eV above the valence-band top and 0.49 eV below the conduction-band bottom. The charge of 0 may not be stable at all, since the state at a charge of +1 may lie lower. No negative state was found to be stable in the gap.", "Counting from the valence-band top, the study from r²SCAN's energies, in the same gap, has (+2/0) unsettled at 2.58 eV. Not all of that study's levels are settled.", "At a charge of +2, its 3 nearest Sn (at first 2.04 to 2.11 Å away) move about 0.25 Å outwards. At a charge of 0, its 3 nearest Sn (at first 2.04 to 2.11 Å away) move by up to 0.1 Å outwards and 0.2 Å inwards.", "No run was made at a negative charge, since the search stops where PBEsol shows no level of the defect's own for more electrons, so such a state isn't ruled out.", "HSE06 often makes so wide a gap too narrow, by a few tenths of an eV or, in the widest, by over 2 eV, so levels may lie further from one edge or both than is given, and one just inside the true gap may be missed.", "The remaining notes are on the crystal's structure and ground state.", "The crystal lies 17 meV per atom above another structure of this formula, one from the Materials Project in space group P4_2/mnm."]}, "run_times": {"this_property": ["Our DFT code, r²SCAN single point (12 atoms, 72 k-points): 7 s on 4 vCPUs (Intel Xeon Platinum 8488C).", "Our DFT code, HSE06 single point with band energies (12 atoms, 64 k-points, bands at 2 k-points): 21 s on 16 vCPUs (Intel Xeon 6975P-C).", "Our DFT code, r²SCAN single point with band energies (12 atoms, 128 k-points, bands at 4 k-points): 5 s on 4 vCPUs (AMD EPYC).", "Our DFT code, r²SCAN DFPT Γ-point phonons, permittivity and Born charges with their ground state (12 atoms, 120 k-points, further k-points of its own for the field's response): 2.6 min on 4 vCPUs (Intel Xeon 6975P-C).", "pydefect, finite-size charge corrections, 13 runs: 2 to 4 s each on 4 vCPUs, summing to 30 s.", "Its runs, timed or not, include those on the perfect crystal, and the semilocal search for the defect's structures."]}}